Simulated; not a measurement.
{"step": "SiH2Cl2* → SiHCl2* + H*", "covered_by": "iPr-amd*, 2 in the cell, or 1.3 a nm²", "abbreviations": {"iPr-amd": "N,N'-diisopropylacetamidinate, C8H17N2"}, "face": "CoSi₂(111)", "about": "Part of a network of reactions for the thermal atomic layer deposition of CoSi2 on itself. The slab was cut from the crystal at rev-vdW-DF2's lattice (a = 5.349 Å), and is 10.7 Å thick, with its lowest 50% of atoms held and Si outermost. In rev-vdW-DF2 it had the lowest surface energy of 18 endings of 9 low-index faces that aren't polar, each in its smallest cell, at chemical potentials midway between those of the film's equilibria with its two neighbouring solids. In rev-vdW-DF2's tests of this slab with Cl, CO and an adatom, a finer k-mesh than the energies' moved an energy of adsorption by up to 0.02 eV (1.6%), a wider cell (where the site was the same) by 0.01 eV (1.2%), and more held layers by 0.09 eV (7.5%), where the percentages are of those energies' mean size.", "method": "Plane-wave PAW DFT in our DFT code. rev-vdW-DF2 made the structures and vibrations, from starts that learned potentials proposed, and r²SCAN+rVV10, optB88-vdW and RPBE are single points on those structures. optB88-vdW is close kin to rev-vdW-DF2, so their agreement shows little. RPBE has no dispersion, so it binds large fragments too weakly, to the slab and to each other. A star marks what is adsorbed. Energies are electronic, with no zero-point energy unless they say so. PET-MAD ran with D3 dispersion. The slab is Co48Si96, with its lowest 72 atoms held, in a cell of 1.49 nm² by 30 Å, with a dipole correction. Its k-mesh is 2×2 shifted for structures and 3×3 shifted for energies, which are extrapolated from a Gaussian smearing of 0.2 eV. Each energy had a search for lower electronic states. rev-vdW-DF2's also tested for a magnet, and the other methods have spin only where it found one. In a bond or a structure the slab's atoms are marked (s) and the layer's (l), and z is from the slab's highest atom under the layer alone. Atoms count as bonded within 1.22 times the sum of their covalent radii plus 0.1 Å, and hollows of different stacking aren't told apart. Wavenumbers are with the slab held still, so by the reduced mass the stretch of a bond to one of its atoms is too low, by up to about half where that atom is much the lighter. The layer is held still too, so the stretch of a heavy atom's bond to one of its light atoms can be several times too low. The layer's copies are spectators, and whatever the equation names is added to them. Every structure has that same count, which stay whole on the slab but are arranged anew, and its energy is taken against the layer alone, as its own search arranged it, which needn't be the lowest way. What is added can squeeze the spectators into the rest of a small cell, which can cost more than on a wide face at this coverage. Only a metal atom that is added, bare or in a complex, may bond to spectators, and not if one of its ligands is their like. Any other bond to one counts as another species, and so as another step. Whether such a layer would form, or last at a process's temperature, isn't tested here. Each reactant and product is at its lowest found, in a cell of its own with the whole layer. But SiH2Cl2* was sought by landing the free molecule, so a lower form may lie behind a barrier. A path may pass through such a form, and the values still count from the given one.", "the_layer_alone_in_rev-vdW-DF2": {"copies_by_their_bonds": {"N to 1 Co; N to 1 Si": 2}}, "search": "The learned potential PET-MAD began 18 scans and 40 guesses with the bonds half made, tried tops in 208 further arrangements of the spectators, and refined the lowest. DFT tried 2 of its lowest paths, and a lower one may exist. Moves between sites, of the spectators too, are taken to be faster than the step.", "known_errors": ["Against 15 barriers of small molecules on Ru, Rh, Ir and NiAl, derived from measurements (three are those of functionals that match molecular beams, one of them RPBE), the mean absolute error was 0.41 eV (46% of the mean size) in rev-vdW-DF2, 0.50 (55%) in r²SCAN+rVV10, 0.35 (39%) in optB88-vdW and 0.16 (18%) in RPBE. On average rev-vdW-DF2 put the 7 from the gas 0.56 eV (77%) too low, the 5 splittings on the surface 0.29 eV (31%) too low and the 3 recombinations 0.28 eV (22%) too high. In rev-vdW-DF2, 29 differences between them of over 0.2 eV (0.87 on average) were 58% off, and 86% had the right sign. So rev-vdW-DF2 missed our pass mark (0.2 eV and 25%, with differences under 50% off and 85% right in sign). RPBE met it. Trends between faces are barely tested. No measured case had a halogen, a precursor or a large ligand, or was on Mo or a silicide.", "That check is of clean faces. Among spectators only two values were checked, water's binding among O on Ru and CO's barrier to burning among O on Rh (with 0.44 of a layer, against the measured 0.5), and the mean absolute error was 0.18 eV (20% of the mean size) in rev-vdW-DF2, 0.33 (37%) in r²SCAN+rVV10, 0.18 (21%) in optB88-vdW and 0.27 (30%) in RPBE. These are too few for a pass.", "A lower arrangement may exist. A fragment that is no step's reactant has seldom had such a start.", "Of 161 random states and tops on covered faces, a search twice as long from another seed found one lower by over 0.1 eV for 29 (18%), by 1.12 eV at most, and only a higher one for 25. It found one for 1 of the 2 that had none.", "In 14 random cases with no spin in the narrower cells, VASP's r²SCAN+rVV10 gave the saddles' heights over their two ends within 0.008 eV of this program's on average (1.0% of their mean size), and 0.04 eV at worst."], "outcome": "The top is a saddle that was converged on DFT's forces, with a negative curvature along its mode. DFT relaxations from its two sides gave the structures before and after it. Those could stop at 0.05 eV/Å, so either may be a shelf and no true minimum.", "top_above_the_reactants_eV": {"covered": {"rev-vdW-DF2": 0.78, "r²SCAN+rVV10": 0.71, "optB88-vdW": 0.91, "RPBE": 1.69, "range": "0.98 eV, 96% of their mean size (0.20 eV without RPBE)"}, "clean": {"rev-vdW-DF2": 0.35, "r²SCAN+rVV10": 0.26, "optB88-vdW": 0.4, "RPBE": 0.36}}, "top_above_the_free_molecule_eV": {"covered": {"rev-vdW-DF2": 0.42, "r²SCAN+rVV10": 0.33, "optB88-vdW": 0.41, "RPBE": 1.94, "range": "1.61 eV, 208% of their mean size (0.09 eV without RPBE)", "signs": "agree"}, "clean": {"rev-vdW-DF2": -0.01, "r²SCAN+rVV10": -0.1, "optB88-vdW": -0.04, "RPBE": 0.55}}, "top_above_the_products_eV": {"covered": {"rev-vdW-DF2": 1.91, "r²SCAN+rVV10": 2.22, "optB88-vdW": 1.82, "RPBE": 1.8, "range": "0.42 eV, 22% of their mean size (0.40 eV without RPBE)"}, "clean": {"rev-vdW-DF2": 1.39, "r²SCAN+rVV10": 1.54, "optB88-vdW": 1.28, "RPBE": 1.13}}, "reaction_energy_eV": {"covered": {"rev-vdW-DF2": -1.13, "r²SCAN+rVV10": -1.52, "optB88-vdW": -0.91, "RPBE": -0.11, "range": "1.41 eV, 154% of their mean size (0.61 eV without RPBE)", "signs": "agree"}, "clean": {"rev-vdW-DF2": -1.04, "r²SCAN+rVV10": -1.28, "optB88-vdW": -0.88, "RPBE": -0.76}}, "rise_of_the_top_from_the_clean_face_eV": {"rev-vdW-DF2": 0.43, "r²SCAN+rVV10": 0.44, "optB88-vdW": 0.44, "RPBE": 1.39, "range": "0.96 eV, 142% of their mean size (0.01 eV without RPBE)", "signs": "agree"}, "rates": {"about": "By transition-state theory, at kT/h over the highest in free energy of the top and the two sides, with no tunnelling, diffusion or count of equivalent paths. Where two fragments meet, a constant is per site, and is to be multiplied by both coverages. The adsorbate's atoms vibrate harmonically on a rigid slab, with imaginary modes and those under 50 cm⁻¹ raised to that, which understates the entropy of what is loosely bound. They leave out the layer's own vibrations and the entropy of its arrangements.", "°C": [200, 300, 400], "forward": {"rev-vdW-DF2_zero_point_change_to_the_top_eV": -0.12, "rev-vdW-DF2_prefactor_over_the_top_at_300_°C_per_s": "9.0e+11", "log10_rate_constant_per_s": {"rev-vdW-DF2": [4.8, 6.1, 7.0], "r²SCAN+rVV10": [5.6, 6.8, 7.6], "optB88-vdW": [3.4, 5.0, 6.0], "RPBE": [-4.8, -1.9, 0.2], "range": [10.4, 8.7, 7.4], "range_without_RPBE": [2.2, 1.8, 1.6]}}, "backward": {"rev-vdW-DF2_zero_point_change_to_the_top_eV": -0.08, "rev-vdW-DF2_prefactor_over_the_top_at_300_°C_per_s": "2.8e+13", "log10_rate_constant_per_s": {"rev-vdW-DF2": [-6.1, -2.6, -0.2], "r²SCAN+rVV10": [-9.5, -5.4, -2.5], "optB88-vdW": [-5.2, -1.9, 0.5], "RPBE": [-4.9, -1.7, 0.6], "range": [4.6, 3.7, 3.1], "range_without_RPBE": [4.3, 3.5, 3.0]}}, "from_the_gas": {"about": "Of an ideal gas that is trapped at every collision, and then either leaves or takes this step, on 15 sites a nm². It assumes a free way to where the path begins, which may be a ready hole in the layer, so the real chance may be orders of magnitude lower.", "collisions_per_site_and_s_at_10_Pa": [8000.0, 7300.0, 6700.0], "log10_chance_per_collision_if_the_way_in_is_free": {"rev-vdW-DF2": [-7.6, -6.7, -6.1], "r²SCAN+rVV10": [-6.7, -6.0, -5.5], "optB88-vdW": [-7.4, -6.6, -6.0], "RPBE": [-23.7, -20.1, -17.5], "range": [17.0, 14.1, 12.0], "range_without_RPBE": [0.9, 0.7, 0.6]}}}, "in_rev-vdW-DF2": {"apart": {"SiH2Cl2*": "it lies clear of the slab", "SiHCl2*": "Si to 1 Co and 3 Si", "H*": "H to 1 Co and 1 Si"}, "along_the_path": {"before": {"eV_against_the_top_on_the_structures_mesh": -0.69, "parting_Si2–H4_Å": 1.48, "bonded": "it lies clear of the slab"}, "top": {"eV_against_the_top_on_the_structures_mesh": 0.0, "parting_Si2–H4_Å": 1.62, "bonded": "Si to 1 Si"}, "after": {"eV_against_the_top_on_the_structures_mesh": -1.33, "parting_Si2–H4_Å": 3.0, "bonded": "Si to 1 Si; H to 1 Co and 1 Si"}}, "at_the_top": {"bonds_to_the_slab_Å": {"Si2–Si(s)": [2.66]}, "own_bonds_Å": {"Cl1–Si2": 2.15, "Si2–H3": 1.5, "Si2–H4": 1.62, "Si2–Cl5": 2.12}, "bader_charge_e": -0.39, "bader_charges_e": {"Cl1": -0.75, "Si2": 2.25, "H3": -0.64, "H4": -0.49, "Cl5": -0.75}, "work_function_eV": {"the_layer_alone": 3.42, "with_it": 3.63}, "wavenumbers_cm-1": "328i 22 56 69 84 121 176 272 379 433 652 701 854 1152 2106", "to_the_nearest_spectators_Å": ["Cl5–H(l) 2.80", "Si2–H(l) 2.85"], "structure_Å": "Cl1 0.00 0.00 3.59; Si2 -0.73 1.63 2.40; H3 -2.01 2.05 3.06; H4 -1.23 0.68 1.19; Cl5 0.58 3.16 3.07; Si(s) -1.25 2.49 -0.06; H(l) 2.71 4.92 3.51; H(l) -3.23 0.34 2.88"}}, "notes": ["Some of the clean face's values are from a cell of another width.", "On the clean face, the saddle's mode hardly changes the reacting Si–H distance, so it's mainly another motion, such as a turn, a slide or an approach to the slab.", "The two faces' tops are bound in unlike ways, so their difference includes a change of path.", "In RPBE the reactant lies above the free molecule at this structure, so barriers and rates from that state mean little there."], "run_times": ["a search for a fragment's layers with the learned potential PET-MAD (279 atoms): 5,493 s on 16 vCPUs (AMD EPYC).", "anneals by molecular dynamics, and relaxations with a learned potential, and not DFT (198 atoms): 154 s on one shared H100.", "relaxations with a learned potential, and not DFT (198 atoms): 2 s on one shared H100.", "rev-vdW-DF2 relaxation of a slab in our DFT code, 4 runs (198 atoms): 214 to 551 s each on 16 vCPUs (AMD EPYC).", "rev-vdW-DF2 single point on a slab in our DFT code, with a search for lower electronic states, 3 runs (198 atoms): 85 to 1,160 s each on 16 vCPUs (AMD EPYC).", "a search for a fragment's poses with the learned potential PET-MAD (149 atoms): 615 s on 16 vCPUs (AMD EPYC).", "a search for a step's saddles with the learned potential PET-MAD, 3 runs (149 to 203 atoms): 3,892 to 12,778 s each on 16 vCPUs (AMD EPYC, Intel Xeon).", "a search for a fragment's poses among spectators with the learned potential PET-MAD (203 atoms): 903 s on 16 vCPUs (AMD EPYC).", "rev-vdW-DF2 search for a saddle and its ends in our DFT code, with the learned potential PET-MAD choosing the steps, 4 runs (203 atoms): 997 to 4,265 s each on 16 vCPUs (AMD EPYC, Intel Xeon).", "r²SCAN+rVV10 single point on a slab in our DFT code, with a search for lower electronic states (198 atoms): 479 s on 16 vCPUs (Intel Xeon).", "optB88-vdW single point on a slab in our DFT code, with a search for lower electronic states (198 atoms): 148 s on 16 vCPUs (AMD EPYC).", "RPBE single point on a slab in our DFT code, with a search for lower electronic states (198 atoms): 284 s on 16 vCPUs (Intel Xeon).", "rev-vdW-DF2 single point on a slab in our DFT code, with a search for lower electronic states (203 atoms): 435 s on 32 vCPUs (Intel Xeon).", "r²SCAN+rVV10 single point on a slab in our DFT code, with a search for lower electronic states (203 atoms): 249 s on 32 vCPUs (Intel Xeon).", "optB88-vdW single point on a slab in our DFT code, with a search for lower electronic states (203 atoms): 70 s on 32 vCPUs (AMD EPYC).", "RPBE single point on a slab in our DFT code, with a search for lower electronic states (203 atoms): 62 s on 32 vCPUs (AMD EPYC).", "rev-vdW-DF2 force constants of an adsorbate by finite differences in our DFT code (203 atoms): 1,475 s on 16 vCPUs (Intel Xeon)."]}